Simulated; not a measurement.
{"film": "NiAl", "face": "NiAl(100)", "precursor": "Ni(dmap)2", "co_reactants": ["Al(CH3)3"], "abbreviations": {"Hdmap": "1-dimethylamino-2-propanol, C5H13NO", "dmap": "1-dimethylamino-2-propoxide, C5H12NO"}, "about": "A calculated cycle of thermal atomic layer deposition (ALD), in growth on one face of the film itself, so it says nothing of nucleation on another material. Its values are calculated, and use a measurement only where they say so. The precursor and the process may never have been tried, and volatility wasn't calculated. * marks an adsorbed species, (g) a gas and (s) a solid. Formulas show which atoms are joined, and no multiple bonds.", "caveat": "In rev-vdW-DF2's tests of this slab with Cl, CO and an adatom, a finer k-mesh than the energies' moved an energy of adsorption by up to 0.02 eV (1.4%), a wider cell (where the site was the same) by 0.007 eV (0.4%), and more held layers by 0.03 eV (1.9%), where the percentages are of those energies' mean size.", "series": ["Thermal ALD on NiAl(100) with Al(CH3)3, in which the metal's precursor changes", "Thermal ALD on NiAl(100) from Ni(dmap)2, in which the co-reactant changes", "Thermal ALD from Ni(dmap)2 and Al(CH3)3, in which the film or its face changes"], "conditions": "Ni(dmap)2 at 10 Pa for 2 s, then Al(CH3)3 at 100 Pa for 10 s, each followed by 5 s in vacuum. Single Al(CH3)3 units are in equilibrium with larger molecules, which are taken to land as such units with no barrier.", "method": {"slab": "The slab was cut from the crystal at rev-vdW-DF2's lattice (a = 2.881 Å), and is 8.6 Å thick, with its lowest 57% of atoms held and Al outermost. In rev-vdW-DF2 its surface energy is 26% above that of the lowest face that was tried, (110), at chemical potentials midway between those of the film's equilibria with its two neighbouring solids.", "dft": "Plane-wave PAW DFT in our DFT code. Each adsorbed fragment and each step was calculated alone on a slab about 11 to 14 Å wide. Learned potentials proposed poses and paths, and rev-vdW-DF2 gave the structures and the adsorbates' harmonic vibrations. r²SCAN+rVV10, optB88-vdW and RPBE are single points on those. optB88-vdW is close kin to rev-vdW-DF2, so their agreement shows little. RPBE has no dispersion, and can leave a molecule unbound on those structures, which acts as a false barrier to its landing, so its kinetics means little for bulky precursors.", "network": "The steps were listed by rule: the loss of each ligand, the scissions of small fragments, chosen transfers of H and of ligands, and the ways to volatile products. A step outside that list may be faster. A metal complex or silane that any of our cycles doses is taken only in the pose in which it lands, even where a step makes it on the face. Some have a form that is lower by 0.2 to about 2 eV, so such a step can be far too slow. A larger ligand breaks down only by the one or two routes that a rough search with the learned potential PET-MAD found easiest, and takes H in one order. That choice matters: for one Ru precursor, adding other cycles' carbon fragments cut the growth 7 to 600 times, and the precursor's own deposition thousands of times. The co-reactant by itself runs on all this cycle's steps, which depend on the precursor's ligands, so its own deposit, and whether growth counts as self-limited, can differ greatly between cycles on one face.", "rates": "Harmonic transition-state theory, on the adsorbates' own modes less a saddle's lowest, with those under 50 cm⁻¹ raised to that, and ideal gases with their full entropy. There's no tunnelling, and equivalent paths count once. Diffusion and a molecule's landing in its adsorbed state are assumed to have no barrier. An atom joins or leaves a solid, with no barrier, as a bare adatom. On a flat face a lone one usually lies well above the solid, so the last ligand may leave more easily at a real step or island. A metal atom can also do so with one of the face's O, as at a kink, and in a further run with one halogen. Either can give etching, which may or may not be real. Where DFT's layers of a compound film's own elements, or of Al or Zn, gather into islands, atoms also pass straight between those and the solids, which can speed etching as well as growth, though a step's values are a lone adatom's. Other atoms first have to leave theirs.", "simulation": "Our own mean-field rate equations, with 15 sites a nm² and nothing fitted to measurements, ran from the clean face for up to 100 cycles. Residues can go on building up for thousands, so even a growth that isn't marked as still changing may later fall, or stop. By-products never return, one with a metal, Si or B but no C or H leaves no faster than its vapour pressure in that functional allows (where it isn't also a reactant, and the calculated solids and 100 Pa of O2 can make it up; RPBE's is often many powers of ten above the others', and can give false etching), and the face keeps its structure. In a cycle, residues stay on top and block the face, and a solid that their chemical potentials favour is only noted. The precursor was also run by itself, on the steps that all its cycles on this face share, and once more with its metal's carbides, nitrides, oxides and phosphides free to grow and one atomic layer of the film within reach. Any carbon of its own can also become graphite, with no barrier, in a third such run, and in no other. In those three its own O, and its N except on a nitride, are crowded as its other fragments are. No other solid has a surface of its own, so the model can miss the growth of an oxide that ends a real window. The cycles ended sooner only where they repeated exactly, or were very slow to integrate. Any others are marked as still changing if their deposit varied by over 5% plus 0.005 atoms a nm² in the last 30, unless they swing. A swing's mean can depend on the time steps. The metal and each calculated compound of the film's two elements can grow, with no barrier to nucleation or to mixing, though a bare metal atom reaches a compound only through its pure solid, and one atomic layer of the earlier film can react in each cycle, or in the whole of a reactant's run by itself. Many windows rest on that depth. Bare foreign adatoms that are under 1e-20 a site name no solid, unless the face also holds islands of them, or bare carbon chains.", "crowding": "A fragment's binding weakens as in DFT's layers of it, or of one with the same two or more atoms other than H, and steeply beyond the densest, which a small cell can make too sharp for a large ligand. Any other, and NH3, is raised by the layer's spreading pressure times its van der Waals footprint, and if it's volatile by at most its binding. Any attraction in DFT's layers is left out, unless single atoms gather into islands. A gas with a calculated vapour pressure counts as volatile above 1e-4 Pa, a sharp switch that can itself start or stop the growth. Only this cycle's own layers lend their curves, so another cycle on this face may crowd the same fragment differently. A molecule that may lie on top of the layer takes almost no room, so one that evaporates slowly can pile up past a layer. A metal complex's saddle is raised as its reactants are, and any other by the mean of its two sides. There are no hydrogen bonds between unlike species, so NH3 and H2O are hindered too much. In 5678 of our rev-vdW-DF2 calculations of a fragment or a saddle in a layer of another, made after this rule was chosen, the mean rise was 0.52 eV, and 0.80 eV by this rule, whose mean error was 0.50 eV (77% of the rises' mean size). 40% of those layers were of O, CO, Cl or F, and 75% on pure metals. A full layer can jam, since a step's products need their whole size in it, which can give a false lack of growth. Growth can be very sensitive to those sizes: making one residue 7% smaller cut one cycle's a hundredfold, and giving fragments that differ only in H their own sizes, in place of one, moved some onsets by over 200 K, in several functionals alike. The model also assumes that H crowds only H, that bare metal atoms crowd only each other, that a co-reactant's own O, N, halogen, Si, B, Al or Zn species crowd only each other (but for O beside a halide or oxide precursor), and that all the rest crowd each other. In DFT's layers those groups do crowd each other. The assumption stands in for a real layer's defects and for reactions on top of it, so the groups' amounts can add up to more than a real face holds. One further run has a single group. Where a layer was calculated in two cells, and its lone fragment binds more strongly in the wider one than in the narrower, that gain is left out, as is any smaller repulsion."}, "checks_against_measurements": ["This model missed our pass mark against published processes (70% of each outcome right, and temperatures within 50 K, better than guessing their median and 75% in order). So did an earlier version, whose cases guided its changes. It ran at its own doses, on flat faces, and is fitted to no case, but wasn't built blind to any. Growth counted, self-limited or not, at any temperature that the paper tried, unless one foreign solid stayed favoured. The figures are rev-vdW-DF2's. Its new cases are too few for a pass. Of 6 processes that grew the metal, it grew it in 3, but all of those are just old cases with one more dose. In 6 that grew an oxide or a nitride, it grew no metal, but nothing else either. For 7 precursors, its temperatures of decomposition were a mean 219 K from the published ones (42% of the absolute temperature; +162 K with its sign), or 120 K (23%; +40 K) if their carbon can become graphite, against 85 K for guessing their median. Many of the published ones are only upper bounds, and one is disputed. On the old cases, which are no test of the changes, it grew the metal in 19 of the 24 that did (RPBE in 4, and rev-vdW-DF2 in 2 if every adsorbate crowds every other), and wrongly in 3 of the 11 that didn't. It was off by 78 K (16%; +58 K) in 18 lowest reported temperatures of growth, against 47 K for guessing, and by 267 K (50%; +255 K) in 8 of decomposition, or 126 K (24%; +37 K) with graphite, against 86 K. Temperatures outside 50 to 650 °C count as those ends, and without graphite 9 of the 15 precursors didn't decompose below 650 °C. Most of the processes that grew the metal burn the ligands of Ru, Rh or Ir, and none confirms the model's growth from a chloride, or of a silicide or an aluminide.", "The model also missed our pass mark on published processes for Co, Cu, Ni, Pt, W and four nitrides, with no silicide or aluminide among them. They were listed beforehand, but the model was then changed after runs on closely related cycles, and a few weren't calculated. In rev-vdW-DF2 it grew the metal in 13 of 15 that did (7 if every adsorbate crowds every other, and 4 in RPBE), though two of those were only a Cu precursor's own decomposition. The count stayed at 13 until more of nitrogen's steps were added, which made it 14, but that came after these results had been seen, so the gain is no test. It grew the metal in just 2 of 12 more that had been set aside as poorer tests. It grew a conducting nitride in 2 of 10 that did, and only from 450 °C. Of 28 that gave an oxide, another nitride or nothing, it wrongly grew the conductor in 11 (4 with that crowding), and nothing in 14. With O₂ or O₃ as the only co-reactant, all 12 processes of Co, Cu, Ni and W really gave oxides, but it gave the metal in 7. It was off by a mean 122 K (23% of the absolute temperature; +89 K with its sign) in 11 lowest reported temperatures of growth, most of all on the nitrides, against 79 K for guessing their median. In 11 temperatures of decomposition, many only bounds and none on Cu or Ni, it was off by 264 K (51%; +264 K), or 135 K (26%; +84 K) with graphite, against 66 K. Those figures count as 650 °C the 2 that didn't grow below that, and the 7 that didn't decompose (1 with graphite).", "Against the tabulated enthalpies of 26 whole reactions of 12 precursors (halides, carbonyls and RuO₄), for each molecule of precursor, the mean absolute error was 1.57 eV (47% of the mean size) in rev-vdW-DF2, 1.59 (47%) in r²SCAN+rVV10, 1.94 (57%) in optB88-vdW and 1.76 (52%) in RPBE. Every one was too far uphill in every method, so the methods' spread doesn't show this error. VASP repeated three of them in all but RPBE, and was a further 0.05 to 0.36 eV uphill (2% to 13% of the error). In rev-vdW-DF2, 93 differences between them of over 0.3 eV (5.1 on average) were 15% off, and 95% had the right sign. So rev-vdW-DF2 missed our pass mark (0.5 eV and 15%). For 3 that burn two precursors' ligands, the mean absolute error was 5.53 eV (8.9% of the mean size) in rev-vdW-DF2, 4.46 (7.1%) in r²SCAN+rVV10, 5.67 (9.1%) in optB88-vdW and 4.88 (7.8%) in RPBE. So rev-vdW-DF2 missed our pass mark (the same).", "Against 15 barriers of small molecules on Ru, Rh, Ir and NiAl, derived from measurements (three are those of functionals that match molecular beams, one of them RPBE), the mean absolute error was 0.41 eV (46% of the mean size) in rev-vdW-DF2, 0.50 (55%) in r²SCAN+rVV10, 0.35 (39%) in optB88-vdW and 0.16 (18%) in RPBE. On average rev-vdW-DF2 put the 7 from the gas 0.56 eV (77%) too low, the 5 splittings on the surface 0.29 eV (31%) too low and the 3 recombinations 0.28 eV (22%) too high. In rev-vdW-DF2, 29 differences between them of over 0.2 eV (0.87 on average) were 58% off, and 86% had the right sign. So rev-vdW-DF2 missed our pass mark (0.2 eV and 25%, with differences under 50% off and 85% right in sign). RPBE met it. Trends between faces are barely tested. No measured case had a halogen, a precursor or a large ligand, or was on Mo or a silicide.", "Against 9 binding energies of H, O and small molecules on Ru, Rh and Ir, derived from measurements, the mean absolute error was 0.33 eV (29% of the mean size) in rev-vdW-DF2, 0.49 (43%) in r²SCAN+rVV10, 0.33 (29%) in optB88-vdW and 0.29 (25%) in RPBE. In rev-vdW-DF2, all of them were too strong. RPBE's error is mostly that of NH₃ and two alkanes, which it binds too weakly or not at all. In rev-vdW-DF2, 7 differences between them of over 0.2 eV (0.61 on average) were 25% off, and 100% had the right sign. So rev-vdW-DF2 missed our pass mark (0.2 eV and 25%, with differences under 50% off and 85% right in sign). Trends between faces are barely tested. No measured case had a halogen, a precursor or a large ligand, or was on Mo or a compound."], "this_network": {"fragments": 75, "steps": {"with a saddle": 111, "with no saddle on their lowest proposed path": 3, "with an estimated top": 4, "left out for want of a value": 2}, "layers": 20, "left_out": ["Ni(dmap)* + H* → Ni* + Hdmap*", "Ni(dmap)2* + H* → Ni(dmap)* + Hdmap*"]}, "how_steps_are_given": "Each functional's list is the reaction energy and the barrier (electronic, in eV), and log10 of the rate constant per second at 200, 300 and 400 °C. All are for the bare face, and count from reactants that lie apart, so crowding changes them. A rate is the constant times each reactant's coverage, and a landing's is for one site at its dose's pressure. The bonds and the prefactor are rev-vdW-DF2's, and the prefactor goes with the electronic barrier at 300 °C. The lists of fastest steps rank only scissions, chosen transfers and desorption, and not additions or most other reverse steps, which may be faster.", "cycle": {"simulation": "rev-vdW-DF2's at 100 °C", "outcome": "unlimited growth, off the film's composition, with solid C favoured", "its last cycle's balance for each Ni atom, to two figures, without traces but with side reactions, which an endless supply of gas can make huge": "Ni(dmap)2(g) → Ni(s) + 2 CH3N(CH3)CH2C(CH3)O(g) + 0.98 H2(g)", "doubt": "For its gases to leave at 100 °C, the model's crowding has to weaken their binding: CH3N(CH3)CH2C(CH3)O's by at least 1.7 eV. On a real face they may stay, or react in another way.", "route": "One closed route along that cycle's net flows, for one unit of Ni. Others run beside it, so its net reaction needn't be the balance. On balance this route takes up no Al(CH3)3.", "net": {"reaction": "Ni(dmap)2(g) → Ni(s) + 2 CH3N(CH3)CH2C(CH3)O(g) + H2(g)", "electronic energy, and free energy at 200, 300 and 400 °C with each gas at 1 bar, in eV": {"rev-vdW-DF2": [1.03, -1.21, -1.61, -2.01], "r²SCAN+rVV10": [1.39, -0.84, -1.24, -1.64], "optB88-vdW": [1.13, -1.11, -1.51, -1.9], "RPBE": [0.17, -2.07, -2.47, -2.86]}, "agreement": "The functionals agree on the sign at 300 °C, where they differ by up to 1.23 eV, or 72% of its mean size.", "by_other_methods": {"about": "Enthalpy at 298 K, partly from measurement. The gases and the solid's free atoms are in each method, in Gaussians, with rev-vdW-DF2's vibrations. The atoms condense by their elements' measured enthalpies of sublimation (CRC Handbook, 2000), and a compound forms from its elements in rev-vdW-DF2. It has no spin–orbit coupling, whose lowering of a heavy atom would put deposition further downhill. No rate or simulation uses it. Against the tabulated enthalpies of 12 reductions of gaseous halides and oxides by H₂, the mean absolute error was 0.46 eV (20% of the mean size) in ωB97M-V, 0.55 (23%) in ωB97M(2) and 0.35 (15%) in CCSD(T). So ωB97M-V missed our pass mark (0.5 eV and 15%). On the 26 reactions by which the slabs' methods were checked, the mean absolute error was 0.72 eV (21% of the mean size) in ωB97M-V, 0.85 (25%) in ωB97M(2) and 0.32 (9.4%) in CCSD(T). On the 3 that burn ligands, the mean absolute error was 1.68 eV (2.7% of the mean size) in ωB97M-V, 1.68 (2.7%) in ωB97M(2) and 0.32 (2.1%) in CCSD(T) (on the 1 that gave a value). No scored case had Rh or Ir. The double hybrid ωB97M(2) can break down on Ni and Co complexes: it gives 4.0 eV for Ni(CO)4 → Ni + 4 CO, over twice CCSD(T)'s 1.9. No scored case had Co.", "enthalpy_at_25_°C_eV": {"CCSD(T)": 1.46, "ωB97M-V": 0.66, "ωB97M(2)": 1.64}}}, "doses": [{"dose": "Ni(dmap)2", "sum": "Ni(dmap)2(g) → Ni(s) + 2 CH3N(CH3)CH2C(CH3)O(g) + H2(g)", "steps": [{"step": "Ni(dmap)2(g) → Ni(dmap)2*", "rev-vdW-DF2": [-5.77, 0.0, 3.7, 3.7, 3.6], "r²SCAN+rVV10": [-5.92, 0.0, 3.7, 3.7, 3.6], "optB88-vdW": [-5.98, 0.0, 3.7, 3.7, 3.6], "RPBE": [-3.58, 0.0, 3.7, 3.7, 3.6]}, {"step": "Ni(dmap)2* → Ni(dmap)* + dmap*", "rev-vdW-DF2": [-0.78, 0.18, 11.1, 11.4, 11.6], "r²SCAN+rVV10": [-0.75, 0.26, 10.2, 10.7, 11.0], "optB88-vdW": [-0.75, 0.17, 11.1, 11.4, 11.6], "RPBE": [-0.98, 0.11, 11.8, 12.0, 12.1], "bonds_at_the_saddle": "Ni–O 3.02 Å", "log10_prefactor": 12.9}, {"step": "Ni(dmap)* → Ni* + dmap*", "rev-vdW-DF2": [0.17, 0.67, 6.5, 7.6, 8.5], "r²SCAN+rVV10": [0.3, 0.75, 5.6, 7.0, 7.9], "optB88-vdW": [0.14, 0.62, 6.9, 8.1, 8.8], "RPBE": [0.19, 0.61, 7.0, 8.1, 8.9], "bonds_at_the_saddle": "Ni–N 2.76 Å", "log10_prefactor": 13.5}, {"step": "dmap* → CH3N(CH3)CH2C(CH3)O* + H*", "times": "2", "rev-vdW-DF2": [-0.3, 0.93, 5.2, 6.6, 7.6], "r²SCAN+rVV10": [-0.31, 1.0, 4.4, 6.0, 7.1], "optB88-vdW": [-0.35, 0.93, 5.1, 6.5, 7.5], "RPBE": [-0.16, 0.95, 5.0, 6.4, 7.4], "bonds_at_the_saddle": "C–H 2.03 Å", "log10_prefactor": 14.7}, {"step": "CH3N(CH3)CH2C(CH3)O* → CH3N(CH3)CH2C(CH3)O(g)", "times": "2", "rev-vdW-DF2": [3.38, 3.38, -14.8, -8.6, -4.4], "r²SCAN+rVV10": [3.63, 3.63, -17.5, -10.9, -6.3], "optB88-vdW": [3.51, 3.51, -16.2, -9.8, -5.4], "RPBE": [1.82, 1.82, 1.8, 5.0, 7.3], "log10_prefactor": 21.1}, {"step": "2 H* → H2*", "rev-vdW-DF2": [1.0, 1.2, 0.7, 2.9, 4.5], "r²SCAN+rVV10": [1.13, 1.35, -0.9, 1.6, 3.4], "optB88-vdW": [1.07, 1.28, -0.2, 2.2, 3.9], "RPBE": [0.84, 1.16, 1.1, 3.3, 4.8], "bonds_at_the_saddle": "H–H 0.83 Å", "log10_prefactor": 13.5}, {"step": "H2* → H2(g)", "rev-vdW-DF2": [0.04, 0.04, 11.3, 11.2, 11.1], "r²SCAN+rVV10": [0.03, 0.03, 11.4, 11.3, 11.2], "optB88-vdW": [0.05, 0.05, 11.2, 11.1, 11.0], "RPBE": [0.0, 0.0, 11.7, 11.5, 11.4], "log10_prefactor": 11.5}, {"step": "Ni* → Ni(s)", "reaction_energy_eV": {"rev-vdW-DF2": 0.21, "r²SCAN+rVV10": -0.05, "optB88-vdW": 0.28, "RPBE": 0.38}}]}]}, "competing_reactions": {"fastest_steps_of_each_reactant_and_ligand": {"Ni(dmap)2*": [{"step": "Ni(dmap)2* → Ni(dmap)* + dmap*", "values": "as above"}, {"step": "Ni(dmap)2* → Ni(CH3N(CH3)CH2C(CH3)O)(dmap)* + H*", "rev-vdW-DF2": [0.04, 1.18, 2.6, 4.5, 5.8], "r²SCAN+rVV10": [0.02, 0.89, 5.7, 7.0, 8.0], "optB88-vdW": [-0.01, 1.17, 2.7, 4.6, 5.9], "RPBE": [0.24, 1.29, 1.5, 3.5, 5.0], "bonds_at_the_saddle": "C–H 1.96 Å", "log10_prefactor": 14.9}, {"step": "Ni(dmap)2* → Ni(dmap)2(g)", "rev-vdW-DF2": [5.77, 5.77, -42.0, -31.5, -24.1], "r²SCAN+rVV10": [5.92, 5.92, -43.6, -32.8, -25.2], "optB88-vdW": [5.98, 5.98, -44.3, -33.4, -25.7], "RPBE": [3.58, 3.58, -18.7, -12.2, -7.6], "log10_prefactor": 19.3}], "Al(CH3)3*": [{"step": "Al(CH3)3* → Al(CH3)2* + CH3*", "rev-vdW-DF2": [-0.74, 0.01, 12.4, 12.4, 12.4], "r²SCAN+rVV10": [-0.69, 0.13, 11.2, 11.4, 11.6], "optB88-vdW": [-0.77, 0.0, 12.7, 12.6, 12.6], "RPBE": [-0.96, 0.0, 13.0, 12.9, 12.9], "bonds_at_the_saddle": "Al–C 3.02 Å", "log10_prefactor": 12.5}, {"step": "Al(CH3)3* → Al(CH3)3(g)", "rev-vdW-DF2": [1.49, 1.49, 3.5, 6.1, 7.9], "r²SCAN+rVV10": [1.74, 1.74, 0.9, 3.9, 6.0], "optB88-vdW": [1.47, 1.47, 3.7, 6.2, 8.0], "RPBE": [0.5, 0.5, 13.0, 13.1, 13.1], "log10_prefactor": 19.2}], "dmap*": [{"step": "dmap* → CH3N(CH3)CH2C(CH3)O* + H*", "values": "as above"}], "CH3*": [{"step": "CH3* → CH2* + H*", "rev-vdW-DF2": [-0.2, 1.3, -0.3, 1.8, 3.4], "r²SCAN+rVV10": [-0.18, 1.35, -0.9, 1.4, 2.9], "optB88-vdW": [-0.26, 1.34, -0.7, 1.5, 3.0], "RPBE": [-0.08, 1.41, -1.5, 0.8, 2.5], "bonds_at_the_saddle": "C–H 1.59 Å", "log10_prefactor": 13.2}, {"step": "CH3* → CH3(g)", "rev-vdW-DF2": [2.71, 2.71, -12.1, -7.3, -4.0], "r²SCAN+rVV10": [2.61, 2.61, -11.1, -6.5, -3.3], "optB88-vdW": [2.72, 2.72, -12.2, -7.4, -4.1], "RPBE": [2.31, 2.31, -7.9, -3.9, -1.0], "log10_prefactor": 16.5}]}, "the_precursor_alone": {"about": "One dose and purge of the precursor on the clean face at 400 °C, in rev-vdW-DF2's simulation.", "gases_given_off_less_taken_up_per_nm2": {"CH3N(CH3)CH2C(CH3)O(g)": 250000, "H2(g)": 120000, "Ni(dmap)2(g)": -120000, "CH3CCH(g)": 11, "CH3NCH2(g)": 10, "HCN(g)": 0.85, "Hdmap(g)": 0.76}, "left_on_each_nm2": {"Ni*": 12, "O*": 11, "Al(dmap)*": 1.2, "C*": 0.2}, "one_of_its_routes": "Ni(dmap)2(g) → Ni(s) + 2 CH3N(CH3)CH2C(CH3)O(g) + H2(g)", "steps": [{"step": "Ni(dmap)2(g) → Ni(dmap)2*", "values": "as above"}, {"step": "Ni(dmap)2* → Ni(dmap)* + dmap*", "values": "as above"}, {"step": "Ni(dmap)* → Ni* + dmap*", "values": "as above"}, {"step": "dmap* → CH3N(CH3)CH2C(CH3)O* + H*", "times": "2", "values": "as above"}, {"step": "CH3N(CH3)CH2C(CH3)O* → CH3N(CH3)CH2C(CH3)O(g)", "times": "2", "values": "as above"}, {"step": "2 H* → H2*", "values": "as above"}, {"step": "H2* → H2(g)", "values": "as above"}, {"step": "Ni* → Ni(s)", "values": "as above"}]}, "by_thermodynamics": {"about": "Each reactant's most favourable overall reaction by itself or with the film, whatever its rate, among the calculated solids and this network's gases, by rev-vdW-DF2's free energy at 300 °C.", "Ni(dmap)2": {"reaction": "59/6 NiAl(s) + Ni(dmap)2(g) → 13/6 Ni5Al3(s) + 2/3 Al2O3(s) + 2 AlN(s) + 4 C(s) + 6 CH4(g)", "electronic energy, and free energy at 200, 300 and 400 °C with each gas at 1 bar, in eV": {"rev-vdW-DF2": [-13.18, -16.65, -17.25, -17.84], "r²SCAN+rVV10": [-13.57, -17.03, -17.64, -18.23], "optB88-vdW": [-14.14, -17.61, -18.21, -18.8], "RPBE": [-12.12, -15.58, -16.19, -16.78]}, "agreement": "The functionals agree on the sign at 300 °C, where they differ by up to 2.02 eV, or 12% of its mean size."}, "Al(CH3)3": {"reaction": "2 NiAl(s) + Al(CH3)3(g) → Ni2Al3(s) + 3/4 C(s) + 9/4 CH4(g)", "electronic energy, and free energy at 200, 300 and 400 °C with each gas at 1 bar, in eV": {"rev-vdW-DF2": [-1.76, -2.04, -2.1, -2.16], "r²SCAN+rVV10": [-1.78, -2.06, -2.12, -2.18], "optB88-vdW": [-1.71, -1.98, -2.04, -2.1], "RPBE": [-1.58, -1.86, -1.92, -1.98]}, "agreement": "The functionals agree on the sign at 300 °C, where they differ by up to 0.20 eV, or 10% of its mean size."}}, "decomposition_in_the_gas": {"method": "Single points in Gaussian bases in our DFT code, on PBE0-D3(BJ) structures, for the single steps that a search with the learned potential OrbMol-v2 found likeliest. Saddles have transition-state theory's rates, and bonds that break without one a ceiling, from rejoining at every collision. The rates are for 10 Pa of the vapour in 100 Pa of N2, and are forward ones alone, so less is lost where the products rejoin. Surfaces, chains and routes of several steps aren't counted, and can be far faster. Against 5 measured rates of silanes' and aluminium alkyls' eliminations at high pressure, the rates were off by a mean factor of 18.1 in ωB97M-V, 19.8 in PBE0-D3(BJ) and 86.0 in r²SCAN-D4. As free-energy barriers, in ωB97M-V, 8 differences between them of over 0.2 eV (0.68 on average) were 29% off, and 100% had the right sign. So ωB97M-V missed our pass mark (tenfold, with differences under 50% off and 85% right in sign). No transition metal's rate was checked, nor the slowing at low pressure. These rates aren't in the simulation.", "Ni(dmap)2": {"fastest_at_400_°C": "Ni(dmap)2 → NiH(dmap) + CH3N(CH3)CH2C(CH3)O", "doubts": ["Some of these results are doubtful; see the notes after them."], "log10 of the calculated channels' forward rate per second at 200, 300 and 400 °C": {"ωB97M-V": [-4.7, -1.4, 0.9], "PBE0-D3(BJ)": [-3.3, -0.3, 1.9], "r²SCAN-D4": [-3.3, 0.2, 2.5], "ωB97M(2)": [-8.7, -3.2, 0.1], "CCSD(T)": [-6.8, -1.6, 0.8]}, "notes_on_the_results": {"doubts": ["The total lacks Ni(dmap)2 → Ni(dmap)(CH3) + CH3N(CH3)CH2CHO, which has no rate but may be faster.", "The fastest channel, Ni(dmap)2 → NiH(dmap) + CH3N(CH3)CH2C(CH3)O, needs a change of spin, so its real rate may be lower by many powers of ten.", "ωB97M-V's energy of Ni(dmap)2 → NiH(dmap) + CH3N(CH3)CH2C(CH3)O is 44 kJ/mol below CCSD(T)'s 293 (both electronic), so the main value is unsure.", "The energy of Ni(dmap)2 → NiH(dmap) + CH3N(CH3)CH2C(CH3)O by ωB97M(2) lies 49 kJ/mol outside the other functionals' 243 to 262 (all electronic). Either side may be wrong."]}}, "Al(CH3)3": {"fastest_at_400_°C": "Al(CH3)3 → Al(CH3)2 + CH3", "log10 of a ceiling on the calculated channels' forward rate per second at 200, 300 and 400 °C": {"ωB97M-V": [-21.6, -14.8, -9.9], "PBE0-D3(BJ)": [-18.9, -12.6, -8.1], "r²SCAN-D4": [-17.6, -11.4, -7.1], "ωB97M(2)": [-21.1, -14.3, -9.6], "CCSD(T)": [-20.3, -13.7, -9.0]}}}}, "simulated_growth": {"about": "Simulated every 25 °C. Growth is the metal's atoms a nm² in the last cycle, and counts from 0.15. It's unlimited, as in chemical vapour deposition, if it's over 30 or if a dose of the precursor by itself still deposits over a quarter as much after 200 to 1,900 s of it, on the shared steps, which lack any traps or routes that this cycle's add. That deposit may then still be changing, by tenfold or more. What one reactant deposits otherwise is named at about that share, and etching is a net loss of the metal. Such rates assume an endless supply of gas. Self-limited growth needn't be saturated, since the cycle may clear the residues that stop a reactant by itself. A window is where growth is self-limited, the metal's share of the deposit is within 9 at.% of the film's, the precursor doesn't go on depositing with its residues, and no foreign solid is named. One is named only if it's favoured at the end of every dose (in unlimited growth, of the precursor's), among the elements and the incomplete set of compounds, nearly all binary, that were calculated. The face also has to hold over one atom a nm² of each of its foreign elements, even if only in whole ligands, so a solid may be favoured within a window too. Of several, the one that gains most for each of its atoms is named, though another may be more stable. Where the cycles swing, and no solid passes that test in all of them, one that passes it in over half of them is named. All four functionals put every checked deposition from a halide, a carbonyl or RuO4 too far uphill, by about half of its enthalpy's mean size, so a lack of growth, or etching, may be false even where they agree.", "doubt": "Any metal from the precursor by itself grows at this compound face's rates, though it would soon cover the face, so such growth may be false. As the precursor lands, a ligand already lets go of much of its hold on the metal, so its binding includes that, and its first barriers aren't those of the whole molecule. Whether a search finds such a form is partly chance, and can make similar precursors' binding differ by over 2 eV. The precursor's carbon has no sink in the model's main runs, so any that stays shuts the face, and limits the growth by assumption. A lack of deposition by the precursor alone, or a window's upper end, is therefore no sign that it's stable. In the other limit, if its carbon can also become graphite with no barrier, which may be too easy, the precursor alone first goes on depositing at 50 °C in rev-vdW-DF2. Only bare C atoms and chains become graphite, so any other fragments can jam the face, and delay that by over 100 K. At 400 °C in rev-vdW-DF2; 150 °C in r²SCAN+rVV10 the cycles don't settle, but swing, and their mean is given. Such swings need the model's uniform layer, and may not be real. Near or below the simulated amounts of O*, DFT's layers rebuild the face or react, so their saturation is unsure, and a real face may go on reacting.", "rev-vdW-DF2": {"outcomes": {"50 to 75 °C": "no growth of NiAl, with solid C favoured", "100 °C": "unlimited growth, off the film's composition, with solid C favoured", "125 to 325 °C": "no growth of NiAl, with solid C favoured", "350 °C": "no growth of NiAl, with solid C favoured; the co-reactant by itself, from the clean face, goes on depositing its own metal", "375 °C": "unlimited growth, off the film's composition, with solid C favoured; the co-reactant by itself, from the clean face, goes on depositing its own metal", "400 °C": "unlimited growth, off the film's composition, with solid C favoured", "425 to 500 °C": "unlimited growth, off the film's composition", "525 °C": "unlimited growth, off the film's composition, with solid C favoured", "550 to 575 °C": "unlimited growth, off the film's composition", "600 to 650 °C": "unlimited growth; a dose converts or removes nearly all of the main solid within reach, so the amounts may depend on that assumed depth"}, "°C": [100, 150, 200, 250, 300, 350, 400], "Ni in a cycle": [17, 0, 0, 0, 0, 0, 7400], "Al in a cycle": [0, 0, 0.031, 0.024, 0.036, 0.37, 57], "Ni from the precursor alone, with no sink for its carbon": [210, 240, 2000, 12000, 70000, 100000, 18000], "Ni from the precursor alone, if its residues can form solids, and its carbon graphite, with no barrier": [210, 240, 2000, 12000, 70000, 100000, 18000], "atoms from Al(CH3)3 alone, in one dose after a long exposure of the clean face": [0, 0, 0, 0.02, 0.023, 0.36, 3.6], "still_changing_in_the_last_cycle": "75 to 100, 225, 275 to 325 and 375 °C", "earlier_cycles_that_did_grow_where_the_last_doesn't,_if_ten_or_more": {"125 °C": 41, "225 °C": 22, "250 °C": 17, "275 °C": 19}, "where_the_layer_swings_from_cycle_to_cycle_so_that_the_last_ones'_mean_is_given": "400 to 425 °C", "C left in broken ligands by its first dose": [0.1, 6.2, 9.6, 8.3, 7.2, 3.3, 0.29], "at_75_°C_where_the_cycles_give_no_growth": {"left_on_each_nm2": {"Ni*": 12, "CH2*": 7.0, "CH3*": 2.3, "H*": 1.4}, "most_limiting_step": "None was confirmed. Making CH3* + H* → CH4* ten times faster both ways raises the growth a few cycles later from 0.021 to 0.049, the most of 8 tried that pile up no residue, but that gain fades. Over the last 20 of 200 more cycles the mean growth is 3.6e-05 with that haste, and 0.00098 without. No other step was followed so long."}}, "r²SCAN+rVV10": {"outcomes": {"50 °C": "no growth of NiAl", "75 to 125 °C": "no growth of NiAl, with solid C favoured", "150 °C": "unlimited growth, off the film's composition, with solid C favoured", "175 to 250 °C": "no growth of NiAl, with solid C favoured", "275 to 300 °C": "no growth of NiAl, with solid C favoured; the co-reactant by itself, from the clean face, goes on depositing its own metal", "325 to 425 °C": "the cycles deposit an excess of the co-reactant's metal, with solid C favoured; the co-reactant by itself, from the clean face, goes on depositing its own metal", "450 °C": "unlimited growth, off the film's composition, with solid C favoured; the co-reactant by itself, from the clean face, goes on depositing its own metal", "475 °C": "unlimited growth, off the film's composition, with solid Al2O3 favoured; a dose converts or removes nearly all of the main solid within reach, so the amounts may depend on that assumed depth", "500 to 550 °C": "unlimited growth, with solid Al2O3 favoured; a dose converts or removes nearly all of the main solid within reach, so the amounts may depend on that assumed depth", "575 to 600 °C": "unlimited growth, off the film's composition, with solid Al2O3 favoured; a dose converts or removes nearly all of the main solid within reach, so the amounts may depend on that assumed depth", "625 to 650 °C": "unlimited growth, off the film's composition, with solid Al2O3 favoured; a dose converts or removes nearly all of the main solid within reach, so the amounts may depend on that assumed depth; the co-reactant by itself, from the clean face, goes on depositing its own metal"}, "°C": [100, 150, 200, 250, 300, 350, 400], "Ni in a cycle": [0.1, 2.7, 0, 0.0074, 0, 0, 0], "Al in a cycle": [0.0081, 0.91, 0.013, 0.043, 0.77, 8.6, 67], "Ni from the precursor alone, with no sink for its carbon": [13, 28, 190, 4500, 50000, 31000, 9600], "Ni from the precursor alone, if its residues can form solids, and its carbon graphite, with no barrier": [13, 28, 190, 4500, 50000, 31000, 9600], "atoms from Al(CH3)3 alone, in one dose after a long exposure of the clean face": [0, 0, 0.013, 0.024, 0.78, 8.5, 66], "still_changing_in_the_last_cycle": "100 to 125, 200, 275, 325 and 425 °C", "earlier_cycles_that_did_grow_where_the_last_doesn't,_if_ten_or_more": {"125 °C": 78, "175 °C": 27, "275 °C": 27, "300 °C": 45}, "where_the_layer_swings_from_cycle_to_cycle_so_that_the_last_ones'_mean_is_given": "150 and 450 to 475 °C", "C left in broken ligands by its first dose": [0.046, 3.1, 9.4, 8.6, 7.8, 4.7, 0.021], "at_125_°C_where_the_cycles_give_no_growth": {"left_on_each_nm2": {"CH2*": 9.2, "Ni*": 4.5, "H*": 1.6, "Al(CH3)3*": 1.3}}}, "optB88-vdW": {"outcomes": {"50 °C": "no growth of NiAl", "75 °C": "no growth of NiAl, with solid C favoured", "100 to 125 °C": "unlimited growth, off the film's composition, with solid C favoured", "150 to 325 °C": "no growth of NiAl, with solid C favoured", "350 to 375 °C": "no growth of NiAl, with solid C favoured; the co-reactant by itself, from the clean face, goes on depositing its own metal", "400 °C": "the cycles deposit an excess of the co-reactant's metal, with solid C favoured; the co-reactant by itself, from the clean face, goes on depositing its own metal", "425 °C": "unlimited growth, off the film's composition, with solid C favoured", "450 °C": "unlimited growth, off the film's composition, with solid Al2O3 favoured; a dose converts or removes nearly all of the main solid within reach, so the amounts may depend on that assumed depth", "475 to 550 °C": "unlimited growth, off the film's composition, with solid Al2O3 favoured", "575 °C": "unlimited growth, off the film's composition", "600 °C": "unlimited growth, off the film's composition; a dose converts or removes nearly all of the main solid within reach, so the amounts may depend on that assumed depth", "625 °C": "unlimited growth, with solid C favoured; a dose converts or removes nearly all of the main solid within reach, so the amounts may depend on that assumed depth", "650 °C": "unlimited growth; a dose converts or removes nearly all of the main solid within reach, so the amounts may depend on that assumed depth"}, "°C": [100, 150, 200, 250, 300, 350, 400], "Ni in a cycle": [19, 0, 0, 0, 0, 0, 0], "Al in a cycle": [0, 0, 0.025, 0.033, 0.029, 0.28, 2.9], "Ni from the precursor alone, with no sink for its carbon": [23, 82, 900, 6600, 30000, 31000, 8000], "Ni from the precursor alone, if its residues can form solids, and its carbon graphite, with no barrier": [23, 82, 900, 6500, 30000, 31000, 8000], "atoms from Al(CH3)3 alone, in one dose after a long exposure of the clean face": [0, 0, 0, 0.0066, 0.028, 0.28, 2.8], "still_changing_in_the_last_cycle": "100 to 125 and 225 to 325 °C", "earlier_cycles_that_did_grow_where_the_last_doesn't,_if_ten_or_more": {"150 °C": 55, "175 °C": 11, "225 °C": 17, "250 °C": 22, "275 °C": 16}, "where_the_layer_swings_from_cycle_to_cycle_so_that_the_last_ones'_mean_is_given": "425 to 450 °C", "C left in broken ligands by its first dose": [2.1, 11, 9.6, 9.1, 3.8, 0.44, 0.46], "at_75_°C_where_the_cycles_give_no_growth": {"left_on_each_nm2": {"Ni*": 12, "CH3*": 8.0, "H*": 2.7, "CH2*": 1.1}, "most_limiting_step": "None was confirmed. Making CH3* + H* → CH4* ten times faster both ways raises the growth a few cycles later from 0.012 to 0.033, the most of 10 tried that pile up no residue, but that gain fades. Over the last 20 of 200 more cycles the mean growth is 0.012 with that haste, and 0.0092 without. No other step was followed so long."}}, "RPBE": {"outcomes": {"50 to 75 °C": "no growth of NiAl", "100 to 225 °C": "no growth of NiAl, with solid C favoured", "250 °C": "unlimited growth, with solid C favoured", "275 °C": "no growth of NiAl, with solid C favoured; the precursor by itself deposits more if its residues can form Ni3C (which is unstable to its elements at 300 °C, and so stands for an impure film)", "300 °C": "no growth of NiAl, with solid C favoured; the co-reactant by itself, from the clean face, goes on depositing its own metal; the precursor by itself deposits more if its residues can form Ni3C (which is unstable to its elements at 300 °C, and so stands for an impure film)", "325 °C": "the cycles deposit an excess of the co-reactant's metal, with solid C favoured; the co-reactant by itself, from the clean face, goes on depositing its own metal; the precursor by itself deposits more if its residues can form Ni3C (which is unstable to its elements at 300 °C, and so stands for an impure film)", "350 to 400 °C": "unlimited growth, off the film's composition, with solid C favoured; the precursor by itself deposits more if its residues can form Ni3C (which is unstable to its elements at 300 °C, and so stands for an impure film)", "425 to 450 °C": "unlimited growth, off the film's composition, with solid C favoured", "475 °C": "unlimited growth, off the film's composition, with solid C favoured; a dose converts or removes nearly all of the main solid within reach, so the amounts may depend on that assumed depth", "500 to 650 °C": "unlimited growth, off the film's composition"}, "°C": [100, 150, 200, 250, 300, 350, 400], "Ni in a cycle": [0.14, 0, 0.078, 0.18, 0.033, 300, 11000], "Al in a cycle": [0, 0, 0.079, 0.21, 0.27, 130, 380], "Ni from the precursor alone, with no sink for its carbon": [0.05, 1.0, 9.2, 140, 1900, 3100, 3500], "the same if its residues can form solids": [0.05, 1.0, 9.4, 170, 2500, 17000, 16000], "Ni from the precursor alone, if its residues can form solids, and its carbon graphite, with no barrier": [0.05, 1.0, 8.7, 120, 1500, 8100, 15000], "atoms from Al(CH3)3 alone, in one dose after a long exposure of the clean face": [0.0066, 0, 0.0058, 0.0091, 0.28, 2.1, 12], "still_changing_in_the_last_cycle": "100, 175 to 300 and 375 °C", "earlier_cycles_that_did_grow_where_the_last_doesn't,_if_ten_or_more": {"100 °C": 87, "125 °C": 60, "150 °C": 13, "175 °C": 10, "200 °C": 59, "225 °C": 58, "275 °C": 40, "300 °C": 52}, "where_the_layer_swings_from_cycle_to_cycle_so_that_the_last_ones'_mean_is_given": "475 °C", "C left in broken ligands by its first dose": [0.067, 5.0, 5.0, 4.1, 3.4, 3.0, 1.6], "at_225_°C_where_the_cycles_give_no_growth": {"left_on_each_nm2": {"CH2*": 7.0, "Al(CH3)*": 2.8, "O*": 1.7, "Al*": 1.0}, "most_limiting_step": "CH3* → CH3(g), in the dose and purge of Al(CH3)3. Its barrier on the bare face is 2.31 eV. Made ten times faster both ways, it raises the growth a few cycles later from 0.12 to 0.84, the most of 7 tried that pile up no residue. Over the last 20 of 200 more cycles the mean growth is 0.48 with that haste, and 0.071 without."}}, "rev-vdW-DF2, if every adsorbate crowds every other": {"50 to 75 °C": "no growth of NiAl", "100 °C": "unlimited growth, off the film's composition, with solid Al2O3 favoured", "125 to 350 °C": "unlimited growth, off the film's composition, with solid C favoured", "375 to 650 °C": "unlimited growth, off the film's composition"}}, "one_simulated_cycle": {"about": "Cycle 100 of rev-vdW-DF2's simulation at 100 °C, on each nm². Only the largest amounts are given.", "doses": [{"dose": "Ni(dmap)2", "gases_given_off_less_taken_up": {"CH3N(CH3)CH2C(CH3)O(g)": 34, "Ni(dmap)2(g)": -17, "H2(g)": 16, "CH4(g)": 0.06, "Hdmap(g)": 0.0096}, "left_after_its_purge": {"Ni*": 12, "CH2*": 9.0, "H*": 3.8, "Al(dmap)(CH3)2*": 0.23, "CH3*": 0.1, "O*": 0.07}, "change_in_solids": {"Ni(s)": 17}}, {"dose": "Al(CH3)3", "gases_given_off_less_taken_up": {"H2(g)": 0.37, "Al(dmap)(CH3)2(g)": 0.25, "Al(CH3)3(g)": -0.24, "CH4(g)": 0.18, "[Al(CH3)3]2(g)": -0.0061}, "left_after_its_purge": {"Ni*": 12, "CH2*": 9.1, "H*": 2.9, "CH3*": 0.17, "Al(CH3)*": 0.096, "Al(CH3)3*": 0.075}, "change_in_solids": {}}]}, "simulated_window_up_to_400_°C": {"rev-vdW-DF2": "none", "r²SCAN+rVV10": "none", "optB88-vdW": "none", "RPBE": "none", "agreement": "No functional has one.", "rev-vdW-DF2, if every adsorbate crowds every other": "none", "rev-vdW-DF2, if the steps whose tops weren't found have no barrier": "none"}}